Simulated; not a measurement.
{"formula": "Ta2MnRh9", "space_group": "P4/mmm", "property": "orbital make-up of the electronic states", "method": {"name": "r²SCAN, with Löwdin's projections of the states", "program": "our DFT code", "known_error": "In our tests on 61 crystals, our DFT code and VASP agreed within 0.05 eV on a centre and 1 point on a share nine times in ten, but another choice of orbitals often changes a share by 10 to 60% of itself, and typically moves a centre by 0.1 eV, or by 0.3 for an early metal's d and 0.7 for a metal's p."}, "notes": ["Our DFT code projects the states on free atoms' orbitals, made orthogonal by Löwdin's method, and our own script averages over energy, so counts and shares are approximate.", "A shell's centre is the mean energy of the middle 80% of its filled states, over all its element's atoms, and its marks are the means around their 10% and 90% points. Its count includes its share of the bonds, so a formally empty shell has one too.", "Energies are from the Fermi level, and states are counted down to −12 eV, or −17 for Ta 5d. A shell may have gaps between its marks, so its centre is a mean and needn't be a level. Weight in a distant band can pull a mark far out, and the centre too.", "Densities of states are of both spins, and are converged to about 5%, except beside narrow peaks and in dips. Those at the Fermi level are averaged over about 0.1 eV, so beside a steep edge they take in its tail.", "The rest of the states lies in shells that aren't named, such as most elements' outer s, or in no orbital, as between the atoms. Most metals' empty p shells aren't projected on, so their neighbours' counts and shares take in part of that weight.", "These states are calculated without spin–orbit coupling, which would split Ta 5d.", "The remaining notes are on the crystal's structure and ground state.", "r²SCAN can give a metal moments that are too large, or that the real one lacks, and can choose the wrong order."], "caution": "The crystal's structure or ground state is in some doubt; see the notes after the results.", "values": {"filled_shells": {"Ta 5d": {"electrons_per_atom": 3.7, "centre_eV": -3.3, "lower_mark_eV": -5.5, "upper_mark_eV": -0.8}, "Mn 3d": {"electrons_per_atom": 5.5, "centre_eV": -2.79, "lower_mark_eV": -4.7, "upper_mark_eV": -0.8}, "Rh 4d": {"electrons_per_atom": 8.2, "centre_eV": -2.93, "lower_mark_eV": -5.2, "upper_mark_eV": -0.8}}, "states_at_the_fermi_level_per_eV_per_atom": 0.71, "mean_states_per_eV_per_atom_in_ranges_from_the_fermi_level": {"−1.5 to 0 eV": 1.18, "−0.3 to 0 eV": 0.76, "0 to 0.3 eV": 0.66, "0 to 1.5 eV": 0.5}, "shares_at_the_fermi_level_percent": {"Rh 4d": 73, "Ta 5d": 8, "Mn 3d": 6, "the rest": 13}, "states_at_the_fermi_level_per_eV_per_atom_of_its_element": {"Ta 5d": 0.36, "Mn 3d": 0.49, "Rh 4d": 0.69}}, "structure": {"cell": {"a": 3.851, "c": 11.512}, "sites": [["Ta", "2g", 0, 0, 0.3293], ["Mn", "1a", 0, 0, 0], ["Rh", "1c", 0.5, 0.5, 0], ["Rh", "2e", 0, 0.5, 0.5], ["Rh", "2h", 0.5, 0.5, 0.3332], ["Rh", "4i", 0, 0.5, 0.1661]], "relaxed_in": "r²SCAN", "starting_structure": "a calculated one from the Alexandria database"}, "ground_state": {"method": "r²SCAN", "program": "our DFT code", "energy_above_hull_meV_per_atom": 4, "magnetic_order": "ferromagnetic", "kind_of_order_is_decided_in_this_method": false}, "notes_on_the_results": {"notes": ["Within 1.5 eV of the Fermi level the density of states, per eV and atom and averaged over about 0.1 eV, is highest (1.62) at −1.25 eV. Within 1.5 eV of the Fermi level it is lowest (0.097) at +1.35 eV.", "The remaining notes are on the crystal's structure and ground state.", "The magnetic order is undecided, since the lowest states are too close to rank with confidence."]}, "run_times": {"this_property": ["Our DFT code, r²SCAN single point with density of states, 2 runs (12 atoms, 1,734-point k-mesh for the density of states, spin-polarised): 48 s (243 k-points) and 73 s (980 k-points) on 16 vCPUs (AMD EPYC)."]}}